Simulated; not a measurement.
{"material": "amorphous SiO₂/largely crystalline HfO₂ with an oxide layer of 75% La and 25% Ba", "family": "dipole layers between amorphous silica and largely crystalline hafnia", "design": {"dopant": "La", "codopant": "Ba", "share": 25}, "added_cations_1e14_per_cm2": {"Ba": 1.81, "La": 5.44}, "method": "Learned potentials made this structure. NEP89 quenched the two films, and PET-MAD relaxed them, and then, with every mass set to 25 u, melted the middle of the stack at 5000 K, held it at 3200 K for 4.5 ps, cooled it to 1400 K in 9 ps and then to 100 K, and relaxed it. r²SCAN at 500 eV (PAW, Γ point, dipole correction) then relaxed it for up to 12 steps, towards 0.12 eV/Å. Atoms tagged 0 stayed where the potentials put them, and those tagged 2 moved as one body. The undoped stacks' and crystalline oxides' values were calculated beforehand in the DFT code, with the same PAW files. A threshold shift is the vacuum step of a blank, which is the same stack with a layer of HfO₂, less this stack's.", "check_against_measurements": "This method missed its check: for six elements, differences between mean shifts were 0.32 V off, where 0.25 was allowed and predicting no change gives 0.44. That supports a large change's direction, and not its size. The other quantities are unchecked. No measured shift was compared for Ba.", "limits": "There is no silicon channel, gate metal or fixed charge, and the layer was put at the interface by hand. The potentials have no explicit long-range electrostatics. PET-MAD's energies favour large dipoles more than r²SCAN's do, so it probably exaggerates differences between layers. The slab's free faces can set its gap. The melt's height is fixed by an assumed volume for each oxide, which the added thickness mostly repeats.", "note": "This is one small glass. Its step scatters from glass to glass by 0.6 to 1.2 V, depending on the layer, so only the mean of many is a prediction. A state's shares are as the DFT code divides it among the atoms, and another division would give other shares.", "zero_of_the_shifts": "The blank only adds HfO₂ to HfO₂, which should shift nothing, yet its vacuum step lies 0.26 ± 0.05 V from that of the stack with no layer, for an unknown cause. So the zero of these shifts is unsure by about that much, and those from the blank were mostly more negative than the measured ones.", "threshold_shift_of_all_cells_V": {"mean": -0.888, "standard_error": 0.074, "cells": 128, "mean_from_the_stack_with_no_layer": -0.624}, "r2SCAN": {"vacuum_step_hafnia_less_silica_eV": -0.738, "slab_gap_eV": 3.784, "highest_filled_state_shares": {"O": 0.95, "Si": 0.0, "Hf": 0.04, "La": 0.0, "Ba": 0.0}, "lowest_empty_state_shares": {"O": 0.44, "Si": 0.04, "Hf": 0.03, "La": 0.41, "Ba": 0.07}, "threshold_shift_V": -1.262, "largest_force_left_eV_per_angstrom": 0.153, "dopants": {"Ba": {"effective_coordination_number": 4.68, "oxygen_bond_angstrom": 2.603, "share_of_its_oxygens_on_Si": 0.36, "share_of_its_oxygens_on_Hf": 0.64}, "La": {"effective_coordination_number": 5.0, "oxygen_bond_angstrom": 2.387, "share_of_its_oxygens_on_Si": 0.23, "share_of_its_oxygens_on_Hf": 0.68}}, "Si_O_Si_bridges": 45, "oxygens_on_one_Si": 6, "O_O_bonds": 0}, "HSE06_on_that_structure": {"vacuum_step_hafnia_less_silica_eV": -0.785, "slab_gap_eV": 4.839}, "structure_from_the_learned_potentials": {"cell_angstrom": [10.5, 10.5, 29.0], "elements": "O O O O Si O O Si O O O Si O O Si O O Si O O O O O O O O O O Si O Si O Si O O Si O Si O O O O Si O Si O O Si O O Si Si Si O O Si O O O O O Si Si O Si Si O Si Si Si O O O O O O O O O O O Hf Hf O Hf Hf O O O O O O O O O O O O O Hf O Hf O Hf O O O Hf O O O O Hf O O O O O Hf O Hf O Hf Hf Hf Hf Hf Hf Hf Hf O O O Hf Hf O O Hf O O O Hf O Hf La O O Ba O La La La O O Ba O O O La O O O La", "tags": "1011110101001111001100110100100110001000100101010101011100000001010010011121111122212121112221212222221212111222111122121121111121221222222211121111111111111111111", "positions_angstrom": [[1.301, 2.095, 9.561], [8.316, 8.392, 5.23], [2.788, 7.475, 13.919], [2.378, 2.797, 11.908], [1.2, 3.079, 10.91], [10.209, 2.678, 11.594], [6.318, 6.711, 5.051], [3.696, 7.3, 12.652], [1.421, 1.264, 5.305], [5.804, 9.176, 10.363], [6.534, 1.057, 5.73], [5.37, 5.598, 5.743], [3.33, 9.798, 9.654], [4.241, 5.24, 9.498], [6.166, 8.019, 11.52], [7.359, 0.009, 20.112], [9.181, 1.003, 5.371], [1.27, 0.757, 8.602], [9.259, 0.918, 9.852], [7.586, 2.204, 11.249], [0.269, 9.429, 5.506], [5.67, 9.144, 5.538], [7.531, 8.274, 12.349], [3.217, 7.512, 8.676], [2.613, 5.385, 7.346], [5.494, 3.784, 11.232], [7.86, 4.992, 7.907], [8.038, 2.604, 7.088], [4.975, 5.289, 10.928], [3.978, 0.631, 5.506], [2.709, 4.539, 5.962], [9.407, 6.056, 9.934], [2.51, 8.306, 9.909], [3.137, 3.019, 6.259], [5.168, 0.045, 7.803], [8.206, 8.943, 8.13], [0.834, 9.921, 9.538], [0.126, 0.5, 5.888], [1.202, 4.577, 5.369], [2.591, 0.856, 7.675], [1.084, 4.704, 10.541], [9.595, 8.329, 7.551], [6.825, 8.054, 5.812], [3.209, 8.005, 11.323], [2.78, 1.459, 6.174], [5.28, 1.232, 10.175], [8.992, 4.563, 5.568], [0.294, 6.138, 10.842], [10.44, 6.802, 5.577], [5.722, 1.623, 12.827], [10.389, 5.257, 6.05], [9.817, 9.956, 10.315], [3.793, 6.082, 8.186], [10.33, 6.271, 12.378], [9.125, 3.5, 9.424], [5.916, 2.204, 11.345], [3.939, 5.173, 5.074], [8.042, 10.459, 7.564], [7.034, 8.044, 7.441], [0.086, 0.824, 7.501], [4.993, 6.322, 7.143], [9.786, 8.22, 5.936], [7.77, 4.099, 6.557], [8.603, 8.998, 9.703], [9.235, 4.966, 8.776], [4.876, 10.295, 9.449], [6.305, 4.276, 5.899], [5.329, 0.082, 6.18], [9.047, 2.359, 10.51], [7.97, 1.132, 6.452], [10.423, 5.112, 7.685], [1.108, 7.436, 10.2], [6.917, 4.596, 14.851], [10.046, 3.527, 20.306], [5.902, 6.996, 23.895], [10.158, 6.942, 20.12], [4.781, 3.469, 20.218], [7.331, 3.483, 20.062], [4.875, 10.484, 20.326], [4.762, 1.757, 18.242], [8.664, 1.745, 22.132], [1.944, 8.742, 23.521], [4.53, 10.493, 22.422], [9.289, 3.165, 16.408], [9.778, 3.495, 22.422], [0.721, 3.706, 16.768], [5.942, 5.239, 21.939], [2.179, 6.931, 20.019], [2.186, 2.453, 17.252], [4.388, 6.814, 16.37], [8.343, 6.991, 23.947], [3.092, 10.492, 23.946], [3.415, 5.243, 22.134], [9.811, 9.9, 11.901], [0.651, 6.994, 23.893], [4.838, 3.67, 16.378], [5.902, 3.492, 23.897], [0.694, 8.741, 21.936], [3.092, 3.492, 23.949], [1.943, 5.242, 23.521], [8.343, 10.492, 23.945], [7.196, 8.741, 23.522], [7.169, 7.075, 15.948], [1.944, 1.74, 23.521], [10.239, 4.909, 18.172], [0.692, 5.243, 21.935], [9.939, 6.842, 15.616], [0.963, 1.714, 19.922], [4.811, 7.041, 20.287], [3.415, 1.744, 22.133], [8.666, 8.742, 22.132], [8.663, 5.244, 22.131], [0.937, 8.663, 19.708], [2.291, 5.233, 17.928], [10.122, 1.736, 18.42], [10.032, 10.48, 20.35], [8.343, 3.494, 23.949], [5.942, 1.734, 21.939], [6.28, 5.256, 19.88], [0.692, 1.734, 21.937], [3.632, 6.998, 18.534], [4.828, 8.676, 18.219], [7.195, 1.741, 23.523], [6.125, 8.816, 19.797], [5.887, 5.412, 16.427], [1.0, 5.255, 19.815], [8.784, 0.055, 18.722], [8.758, 3.396, 18.632], [4.529, 3.494, 22.425], [3.725, 3.502, 18.31], [3.092, 6.992, 23.947], [5.943, 8.74, 21.939], [2.105, 3.398, 19.762], [9.78, 10.493, 22.42], [7.195, 5.242, 23.523], [3.415, 8.742, 22.132], [0.652, 3.494, 23.891], [4.53, 6.994, 22.422], [5.902, 10.494, 23.895], [0.651, 10.493, 23.893], [4.892, 5.292, 18.4], [6.026, 1.674, 19.82], [1.441, 4.515, 15.205], [9.78, 6.993, 22.42], [8.637, 6.296, 13.908], [1.951, 0.017, 19.568], [6.095, 6.489, 10.911], [3.575, 3.461, 13.804], [5.153, 8.035, 12.854], [7.798, 0.031, 12.814], [7.094, 2.444, 15.797], [6.012, 8.874, 16.089], [7.222, 0.194, 15.028], [7.377, 4.861, 17.858], [3.064, 0.039, 17.407], [4.02, 5.704, 12.227], [7.264, 7.001, 19.658], [7.42, 9.162, 17.932], [8.849, 7.051, 17.821], [2.075, 8.178, 17.838], [10.083, 9.04, 18.232], [7.536, 1.729, 18.132], [1.735, 6.778, 15.744]]}, "structure_after_r2SCAN": {"cell_angstrom": [10.5, 10.5, 29.0], "elements": "O O O O Si O O Si O O O Si O O Si O O Si O O O O O O O O O O Si O Si O Si O O Si O Si O O O O Si O Si O O Si O O Si Si Si O O Si O O O O O Si Si O Si Si O Si Si Si O O O O O O O O O O O Hf Hf O Hf Hf O O O O O O O O O O O O O Hf O Hf O Hf O O O Hf O O O O Hf O O O O O Hf O Hf O Hf Hf Hf Hf Hf Hf Hf Hf O O O Hf Hf O O Hf O O O Hf O Hf La O O Ba O La La La O O Ba O O O La O O O La", "tags": "1011110101001111001100110100100110001000100101010101011100000001010010011121111122212121112221212222221212111222111122121121111121221222222211121111111111111111111", "positions_angstrom": [[1.211, 2.11, 9.468], [8.316, 8.392, 5.23], [3.146, 7.89, 13.982], [2.536, 2.782, 11.588], [1.262, 3.134, 10.766], [10.291, 2.813, 11.55], [6.318, 6.711, 5.051], [3.73, 7.462, 12.578], [1.421, 1.264, 5.305], [5.915, 9.054, 10.16], [6.534, 1.057, 5.73], [5.37, 5.598, 5.743], [3.399, 9.82, 9.665], [4.103, 5.103, 9.446], [6.242, 7.799, 11.222], [7.366, -0.55, 19.407], [9.181, 1.003, 5.371], [1.27, 0.757, 8.602], [9.306, 0.883, 10.014], [7.626, 2.328, 11.226], [0.269, 9.429, 5.506], [5.67, 9.144, 5.538], [7.651, 7.856, 11.979], [3.375, 7.534, 8.749], [2.613, 5.385, 7.346], [5.361, 3.712, 11.263], [7.86, 4.992, 7.907], [8.038, 2.604, 7.088], [4.807, 5.19, 10.886], [3.978, 0.631, 5.506], [2.709, 4.539, 5.962], [9.43, 6.004, 9.991], [2.512, 8.363, 9.868], [3.137, 3.019, 6.259], [5.168, 0.045, 7.803], [8.206, 8.943, 8.13], [0.92, 9.897, 9.509], [0.126, 0.5, 5.888], [1.202, 4.577, 5.369], [2.591, 0.856, 7.675], [1.178, 4.718, 10.32], [9.595, 8.329, 7.551], [6.825, 8.054, 5.812], [2.926, 8.161, 11.412], [2.78, 1.459, 6.174], [5.436, 1.143, 10.178], [8.992, 4.563, 5.568], [0.445, 6.146, 10.707], [10.44, 6.802, 5.577], [5.801, 1.52, 12.786], [10.389, 5.257, 6.05], [9.928, 9.893, 10.3], [3.793, 6.082, 8.186], [10.748, 6.286, 12.287], [9.149, 3.467, 9.364], [5.973, 2.188, 11.342], [3.939, 5.173, 5.074], [8.042, 10.459, 7.564], [7.034, 8.044, 7.441], [0.086, 0.824, 7.501], [4.993, 6.322, 7.143], [9.786, 8.22, 5.936], [7.77, 4.099, 6.557], [8.653, 9.019, 9.688], [9.235, 4.966, 8.776], [4.943, 10.259, 9.417], [6.305, 4.276, 5.899], [5.329, 0.082, 6.18], [9.103, 2.395, 10.524], [7.97, 1.132, 6.452], [10.423, 5.112, 7.685], [1.13, 7.419, 9.925], [6.951, 4.157, 14.148], [10.067, 2.934, 19.569], [5.928, 6.413, 23.149], [10.175, 6.363, 19.371], [4.777, 2.878, 19.47], [7.336, 2.908, 19.343], [4.877, 9.897, 19.588], [4.688, 1.115, 17.528], [8.69, 1.161, 21.386], [1.97, 8.158, 22.775], [4.556, 9.91, 21.676], [9.282, 2.637, 15.687], [9.804, 2.912, 21.676], [0.706, 3.184, 16.044], [5.968, 4.656, 21.193], [2.186, 6.359, 19.291], [2.335, 2.021, 16.165], [4.369, 6.1, 15.618], [8.37, 6.408, 23.201], [3.118, 9.909, 23.2], [3.441, 4.66, 21.387], [9.976, 9.697, 11.86], [0.677, 6.411, 23.147], [5.056, 3.056, 15.771], [5.928, 2.909, 23.15], [0.72, 8.158, 21.19], [3.118, 2.909, 23.203], [1.97, 4.659, 22.775], [8.369, 9.909, 23.199], [7.222, 8.158, 22.776], [7.154, 6.556, 15.27], [1.97, 1.157, 22.775], [10.237, 4.354, 17.462], [0.718, 4.66, 21.189], [9.877, 6.431, 15.066], [0.942, 1.092, 19.183], [4.796, 6.468, 19.538], [3.441, 1.16, 21.386], [8.692, 8.158, 21.386], [8.69, 4.66, 21.385], [0.952, 8.101, 18.954], [2.297, 4.684, 17.197], [10.159, 1.17, 17.636], [10.038, 9.927, 19.604], [8.369, 2.911, 23.203], [5.968, 1.151, 21.193], [6.292, 4.686, 19.154], [0.718, 1.15, 21.191], [3.609, 6.393, 17.79], [4.762, 8.094, 17.457], [7.221, 1.157, 22.777], [6.097, 8.253, 19.048], [5.974, 4.904, 15.762], [1.015, 4.687, 19.066], [8.752, -0.503, 17.988], [8.768, 2.836, 17.922], [4.555, 2.91, 21.679], [3.764, 2.905, 17.55], [3.118, 6.409, 23.2], [5.969, 8.157, 21.193], [2.076, 2.748, 18.86], [9.806, 9.91, 21.674], [7.221, 4.659, 22.777], [3.441, 8.159, 21.386], [0.678, 2.911, 23.145], [4.556, 6.411, 21.676], [5.928, 9.91, 23.149], [0.677, 9.91, 23.147], [4.897, 4.712, 17.69], [6.013, 1.086, 19.075], [1.244, 4.149, 14.503], [9.806, 6.41, 21.674], [8.642, 5.83, 13.376], [1.958, -0.568, 18.766], [5.993, 6.3, 10.664], [3.528, 3.141, 13.68], [5.258, 8.058, 12.528], [7.772, -0.34, 12.381], [7.076, 1.945, 15.08], [5.881, 8.316, 15.373], [7.225, -0.386, 14.477], [7.427, 4.357, 17.206], [2.937, -0.533, 16.506], [3.917, 5.825, 12.148], [7.248, 6.446, 19.006], [7.371, 8.594, 17.276], [8.82, 6.533, 17.206], [2.022, 7.58, 17.092], [10.08, 8.514, 17.506], [7.528, 1.177, 17.429], [1.611, 6.394, 14.992]]}, "run_times": ["melt and quench of 2 cells with the learned potential PET-MAD, 64 runs (163 atoms): 2,052 to 6,384 s each on 4 vCPUs (AMD EPYC, Intel Xeon).", "r²SCAN relaxation, 128 runs (163 atoms): 150 to 1,364 s each on 16 vCPUs (AMD EPYC, Intel Xeon).", "HSE06 single point, 4 runs (163 atoms): 572 to 714 s each on 16 vCPUs (AMD EPYC)."]}